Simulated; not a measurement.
{"formula": "ScFe3B2", "space_group": "P6/mmm", "property": "magnetic ground state among collinear orders", "method": {"name": "r²SCAN", "program": "dft", "known_error": "On metals of V to Ni other than oxides and halides in our tests, it told rightly whether a magnet has a net moment or is an antiferromagnet in 82 of 96, made strong magnets' net moments 14% too large on average, and gave moments to 13 of 22 that have no magnetic order. Its competing phases and elements may have used any of our builds. Put on one zero, their energies agreed within 0.13 meV per atom in nine of ten, but about one magnetic run in fifty ended in another state."}, "notes": ["The moments are spins alone, and a site's is that within a sphere whose radius is about 0.4 of its atom's shortest bond.", "Moments that are too large can reverse the polarisation's sign, as they do in iron.", "r²SCAN puts the magnetic metals Cr, Fe and Co too low in energy beside many of their compounds, so one that has been made can seem unstable, most of all where that element is among its competing phases.", "In our tests r²SCAN made most magnetic metals' net moments too large, a few by over half. A weak moment can be several times too large, and even a large one may not be real."], "caution": "Some of these results are doubtful; see the notes after them.", "structure": {"cell": {"a": 4.84, "c": 3.163}, "sites": [["Sc", "1a", 0, 0, 0], ["Fe", "3g", 0.5, 0, 0.5], ["B", "2c", "1/3", "2/3", 0]], "relaxed_in": "r²SCAN", "starting_structure": "a calculated one, made by putting other elements into a structure from the Materials Project or the Crystallography Open Database and relaxing it with the learned potential PET-OMat"}, "values": {"magnetic_order": "ferromagnetic", "kind_of_order_is_decided_in_this_method": false, "net_moment_μB_per_formula_unit": 4.69, "magnetisation_T": 0.85, "site_moments_μB": {"Sc": -0.4, "Fe": 1.89, "B": -0.14}, "spin_polarisation_at_fermi_level_percent": -52, "list_of_orders": [{"order": "parallel spins", "energy_meV_per_magnetic_atom": 0}, {"order": "spins opposed in none of the Fe–Fe pairs at 2.42 Å and half at 3.15 Å", "energy_meV_per_magnetic_atom": 4.4}, {"order": "spins opposed in none of the Fe–Fe pairs at 2.42 Å and all at 3.15 Å", "energy_meV_per_magnetic_atom": 39}, {"order": "spins opposed in 1/3 of the Fe–Fe pairs at 2.42 Å and none at 3.15 Å", "energy_meV_per_magnetic_atom": 112}]}, "ground_state": {"method": "r²SCAN", "program": "dft", "energy_above_hull_meV_per_atom": 158}, "notes_on_the_results": {"notes": ["By their coarse meshes of k-points, the list's energies can be several meV off.", "The polarisation is averaged over about 0.1 eV, and is negative since it favours the minority spin.", "The magnetic order is undecided, since the lowest states are too close to rank with confidence. One of them has opposed spins and no net moment, and the values are for another. The opposed moments on Sc are too small to count in the order's name, and over 0.5 μB they would make it ferrimagnetic.", "This is the lowest state found from 21 collinear starts. The list's distances and energies, per Fe, are from rougher runs with fewer k-points, on the structure relaxed from parallel spins. With the two compared states relaxed and with the full k-points, the best other state lies 0.4 meV per Fe higher. The best other state turns over less often than the simplest orders do, as with two layers up and two down, or unevenly, as with one spin in four. Against parallel spins, the lowest of the simplest lies at +22 meV per Fe with the full k-points. The list leaves out further states, from +140 up."]}}